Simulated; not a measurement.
{"formula": "Nb2WMo2", "space_group": "Cmcm", "property": "orbital make-up of the electronic states", "method": {"name": "r²SCAN, with Löwdin's projections of the states", "program": "our DFT code", "known_error": "In our tests on 61 crystals, our DFT code and VASP agreed within 0.05 eV on a centre and 1 point on a share nine times in ten, but another choice of orbitals often changes a share by 10 to 60% of itself, and typically moves a centre by 0.1 eV, or by 0.3 for an early metal's d and 0.7 for a metal's p."}, "notes": ["Our DFT code projects the states on free atoms' orbitals, made orthogonal by Löwdin's method, and our own script averages over energy, so counts and shares are approximate.", "A shell's centre is the mean energy of the middle 80% of its filled states, over all its element's atoms, and its marks are the means around their 10% and 90% points. Its count includes its share of the bonds, so a formally empty shell has one too.", "Energies are from the Fermi level, and states are counted down to −17 eV. A shell may have gaps between its marks, so its centre is a mean and needn't be a level. Weight in a distant band can pull a mark far out, and the centre too.", "Densities of states are of both spins, and are converged to about 5%, except beside narrow peaks and in dips. Those at the Fermi level are averaged over about 0.1 eV, so beside a steep edge they take in its tail.", "The rest of the states lies in shells that aren't named, such as most elements' outer s, or in no orbital, as between the atoms. Most metals' empty p shells aren't projected on, so their neighbours' counts and shares take in part of that weight.", "These states are calculated without spin–orbit coupling, which would split W 5d."], "structure": {"cell": {"a": 3.206, "b": 22.651, "c": 4.552}, "sites": [["Nb", "4c", 0, 0.05, 0.25], ["Nb", "4c", 0, 0.8496, 0.25], ["W", "4c", 0, 0.6531, 0.25], ["Mo", "4c", 0, 0.2487, 0.25], ["Mo", "4c", 0, 0.449, 0.25]], "relaxed_in": "r²SCAN", "starting_structure": "a calculated one from the Alexandria database"}, "values": {"filled_shells": {"Nb 4d": {"electrons_per_atom": 4.2, "centre_eV": -2.22, "lower_mark_eV": -4.1, "upper_mark_eV": -0.7}, "W 5d": {"electrons_per_atom": 4.9, "centre_eV": -2.28, "lower_mark_eV": -4.1, "upper_mark_eV": -0.7}, "Mo 4d": {"electrons_per_atom": 5.2, "centre_eV": -2.24, "lower_mark_eV": -4.1, "upper_mark_eV": -0.7}}, "states_at_the_fermi_level_per_eV_per_atom": 0.52, "mean_states_per_eV_per_atom_in_ranges_from_the_fermi_level": {"−1.5 to 0 eV": 1.16, "−0.3 to 0 eV": 0.56, "0 to 0.3 eV": 0.46, "0 to 1.5 eV": 0.53}, "shares_at_the_fermi_level_percent": {"Mo 4d": 37, "Nb 4d": 27, "W 5d": 16, "the rest": 20}, "states_at_the_fermi_level_per_eV_per_atom_of_its_element": {"Nb 4d": 0.35, "W 5d": 0.42, "Mo 4d": 0.48}}, "ground_state": {"method": "r²SCAN", "program": "our DFT code", "energy_above_hull_meV_per_atom": 23, "magnetic_order": "none"}, "notes_on_the_results": {"notes": ["Within 1.5 eV of the Fermi level the density of states, per eV and atom and averaged over about 0.1 eV, is highest (1.76) at −0.95 eV. It stays above half of that from −2.73 to −0.43 eV, which reaches beyond those 1.5 eV. Within 1.5 eV of the Fermi level it is lowest (0.39) at +0.55 eV."]}, "run_times": {"this_property": ["Our DFT code, r²SCAN single point with density of states (10 atoms, 968 k-points, 6,615-point k-mesh for the density of states): 56 s on 16 vCPUs (AMD EPYC)."]}}